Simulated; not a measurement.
{"formula": "Sr3MoO6", "space_group": "P2_1/c", "property": "infrared spectrum", "method": {"name": "r²SCAN, from the harmonic vibrations at Γ and the Born charges", "program": "dft", "known_error": "In our tests of r²SCAN on 200 measured infrared and Raman lines of 41 crystals, half of the frequencies were within 1.6% and nine in ten within 7%, soft ones worst, but no intensity was compared with a measurement."}, "notes": ["By symmetry, the optical modes are 12Ag + 12Bg, seen in Raman spectra alone; and 17Au + 16Bu, seen in infrared spectra alone.", "The lines are at their harmonic, transverse frequencies. Stability away from Γ wasn't calculated. Intensities are areas, averaged over directions and for a mole of the formula as it's written. A relative one has the largest as 100, and is null where symmetry forbids the line. Brackets give the direction of the field that is absorbed. Only the main shares of the kinetic energy are given. A line with no motion named may still stretch bonds.", "The remaining notes are on the crystal's structure and ground state.", "The gap in r²SCAN is typically 20 to 30% too narrow, by our tests."], "caution": "Some of these results are doubtful; see the notes after them.", "values": {"infrared_active_lines": 33, "strongest_line_cm-1": 516, "its_intensity_km_per_mol": 1448, "total_intensity_km_per_mol": 11279, "highest_polar_longitudinal_frequency_cm-1": 707, "lines": [{"frequency_cm-1": 75, "symmetry": "Au (∥ b)", "relative_intensity": 0, "raman_active": false, "kinetic_energy": "Sr 51%, O 25%, Mo 24%"}, {"frequency_cm-1": 83, "symmetry": "Bu (⊥ b)", "relative_intensity": 13, "raman_active": false, "kinetic_energy": "Sr 72%, O 26%"}, {"frequency_cm-1": 86, "symmetry": "Au (∥ b)", "relative_intensity": 2, "raman_active": false, "kinetic_energy": "Sr 90%"}, {"frequency_cm-1": 93, "symmetry": "Ag", "relative_intensity": null, "raman_active": true, "kinetic_energy": "Sr 82%, O 18%"}, {"frequency_cm-1": 100, "symmetry": "Bu (⊥ b)", "relative_intensity": 6, "raman_active": false, "kinetic_energy": "Sr 41%, Mo 34%, O 25%"}, {"frequency_cm-1": 104, "symmetry": "Bg", "relative_intensity": null, "raman_active": true, "kinetic_energy": "Sr 73%, O 27%"}, {"frequency_cm-1": 105, "symmetry": "Au (∥ b)", "relative_intensity": 0, "raman_active": false, "kinetic_energy": "Sr 59%, Mo 25%, O 16%"}, {"frequency_cm-1": 112, "symmetry": "Ag", "relative_intensity": null, "raman_active": true, "kinetic_energy": "Sr 54%, O 46%"}, {"frequency_cm-1": 119, "symmetry": "Bu (⊥ b)", "relative_intensity": 9, "raman_active": false, "kinetic_energy": "Sr 72%"}, {"frequency_cm-1": 121, "symmetry": "Au (∥ b)", "relative_intensity": 0, "raman_active": false, "kinetic_energy": "Sr 77%"}, {"frequency_cm-1": 127, "symmetry": "Ag", "relative_intensity": null, "raman_active": true, "kinetic_energy": "Sr 97%"}, {"frequency_cm-1": 133, "symmetry": "Bg", "relative_intensity": null, "raman_active": true, "kinetic_energy": "Sr 86%"}, {"frequency_cm-1": 146, "symmetry": "Bu (⊥ b)", "relative_intensity": 14, "raman_active": false, "kinetic_energy": "Sr 71%, O 22%"}, {"frequency_cm-1": 149, "symmetry": "Au (∥ b)", "relative_intensity": 29, "raman_active": false, "kinetic_energy": "O 45%, Sr 45%"}, {"frequency_cm-1": 151, "symmetry": "Bg", "relative_intensity": null, "raman_active": true, "kinetic_energy": "Sr 89%"}, {"frequency_cm-1": 159, "symmetry": "Au (∥ b)", "relative_intensity": 1, "raman_active": false, "kinetic_energy": "Sr 84%"}, {"frequency_cm-1": 167, "symmetry": "Bu (⊥ b)", "relative_intensity": 36, "raman_active": false, "kinetic_energy": "Sr 68%, O 30%"}, {"frequency_cm-1": 167, "symmetry": "Bg", "relative_intensity": null, "raman_active": true, "kinetic_energy": "O 76%, Sr 24%", "motion": "turns MoO₆ groups"}, {"frequency_cm-1": 176, "symmetry": "Au (∥ b)", "relative_intensity": 0, "raman_active": false, "kinetic_energy": "O 54%, Sr 27%, Mo 19%"}, {"frequency_cm-1": 176, "symmetry": "Bu (⊥ b)", "relative_intensity": 26, "raman_active": false, "kinetic_energy": "Sr 65%, O 22%"}, {"frequency_cm-1": 186, "symmetry": "Ag", "relative_intensity": null, "raman_active": true, "kinetic_energy": "O 54%, Sr 46%"}, {"frequency_cm-1": 204, "symmetry": "Ag", "relative_intensity": null, "raman_active": true, "kinetic_energy": "O 84%, Sr 16%", "motion": "turns MoO₆ groups"}, {"frequency_cm-1": 205, "symmetry": "Au (∥ b)", "relative_intensity": 16, "raman_active": false, "kinetic_energy": "Sr 48%, O 29%, Mo 23%"}, {"frequency_cm-1": 205, "symmetry": "Bg", "relative_intensity": null, "raman_active": true, "kinetic_energy": "O 88%", "motion": "turns MoO₆ groups"}, {"frequency_cm-1": 206, "symmetry": "Bu (⊥ b)", "relative_intensity": 6, "raman_active": false, "kinetic_energy": "Sr 47%, O 32%, Mo 21%"}, {"frequency_cm-1": 226, "symmetry": "Au (∥ b)", "relative_intensity": 1, "raman_active": false, "kinetic_energy": "O 62%, Sr 26%"}, {"frequency_cm-1": 244, "symmetry": "Bg", "relative_intensity": null, "raman_active": true, "kinetic_energy": "O 87%", "motion": "turns MoO₆ groups"}, {"frequency_cm-1": 247, "symmetry": "Bu (⊥ b)", "relative_intensity": 4, "raman_active": false, "kinetic_energy": "O 75%, Mo 15%", "motion": "bends MoO₆ groups"}, {"frequency_cm-1": 253, "symmetry": "Au (∥ b)", "relative_intensity": 1, "raman_active": false, "kinetic_energy": "O 79%", "motion": "bends MoO₆ groups"}, {"frequency_cm-1": 261, "symmetry": "Ag", "relative_intensity": null, "raman_active": true, "kinetic_energy": "O 95%", "motion": "turns MoO₆ groups"}, {"frequency_cm-1": 267, "symmetry": "Bu (⊥ b)", "relative_intensity": 1, "raman_active": false, "kinetic_energy": "O 80%", "motion": "bends MoO₆ groups"}, {"frequency_cm-1": 285, "symmetry": "Au (∥ b)", "relative_intensity": 2, "raman_active": false, "kinetic_energy": "O 81%", "motion": "bends MoO₆ groups"}, {"frequency_cm-1": 311, "symmetry": "Bu (⊥ b)", "relative_intensity": 2, "raman_active": false, "kinetic_energy": "O 73%, Mo 16%", "motion": "bends MoO₆ groups"}, {"frequency_cm-1": 326, "symmetry": "Au (∥ b)", "relative_intensity": 93, "raman_active": false, "kinetic_energy": "O 48%, Mo 47%", "motion": "bends MoO₆ groups"}, {"frequency_cm-1": 336, "symmetry": "Bu (⊥ b)", "relative_intensity": 94, "raman_active": false, "kinetic_energy": "O 50%, Mo 45%", "motion": "bends MoO₆ groups"}, {"frequency_cm-1": 344, "symmetry": "Bu (⊥ b)", "relative_intensity": 95, "raman_active": false, "kinetic_energy": "O 55%, Mo 40%", "motion": "bends MoO₆ groups"}, {"frequency_cm-1": 384, "symmetry": "Au (∥ b)", "relative_intensity": 10, "raman_active": false, "kinetic_energy": "O 62%, Mo 31%", "motion": "bends MoO₆ groups"}, {"frequency_cm-1": 391, "symmetry": "Bu (⊥ b)", "relative_intensity": 7, "raman_active": false, "kinetic_energy": "O 73%, Mo 23%", "motion": "bends MoO₆ groups"}, {"frequency_cm-1": 397, "symmetry": "Ag", "relative_intensity": null, "raman_active": true, "kinetic_energy": "O 99%", "motion": "bends MoO₆ groups"}, {"frequency_cm-1": 409, "symmetry": "Bg", "relative_intensity": null, "raman_active": true, "kinetic_energy": "O 99%", "motion": "bends MoO₆ groups"}, {"frequency_cm-1": 423, "symmetry": "Au (∥ b)", "relative_intensity": 0, "raman_active": false, "kinetic_energy": "O 85%", "motion": "bends MoO₆ groups"}, {"frequency_cm-1": 430, "symmetry": "Ag", "relative_intensity": null, "raman_active": true, "kinetic_energy": "O 100%", "motion": "bends MoO₆ groups"}, {"frequency_cm-1": 437, "symmetry": "Bg", "relative_intensity": null, "raman_active": true, "kinetic_energy": "O 100%", "motion": "bends MoO₆ groups"}, {"frequency_cm-1": 439, "symmetry": "Ag", "relative_intensity": null, "raman_active": true, "kinetic_energy": "O 100%", "motion": "bends MoO₆ groups"}, {"frequency_cm-1": 458, "symmetry": "Bg", "relative_intensity": null, "raman_active": true, "kinetic_energy": "O 100%", "motion": "bends MoO₆ groups"}, {"frequency_cm-1": 498, "symmetry": "Bu (⊥ b)", "relative_intensity": 40, "raman_active": false, "kinetic_energy": "O 96%", "motion": "stretches Mo–O antisymmetrically"}, {"frequency_cm-1": 502, "symmetry": "Au (∥ b)", "relative_intensity": 96, "raman_active": false, "kinetic_energy": "O 95%", "motion": "stretches Mo–O antisymmetrically"}, {"frequency_cm-1": 516, "symmetry": "Bu (⊥ b)", "relative_intensity": 100, "raman_active": false, "kinetic_energy": "O 95%", "motion": "stretches Mo–O antisymmetrically"}, {"frequency_cm-1": 517, "symmetry": "Ag", "relative_intensity": null, "raman_active": true, "kinetic_energy": "O 100%", "motion": "stretches Mo–O antisymmetrically"}, {"frequency_cm-1": 537, "symmetry": "Au (∥ b)", "relative_intensity": 12, "raman_active": false, "kinetic_energy": "O 91%", "motion": "stretches Mo–O antisymmetrically"}, {"frequency_cm-1": 542, "symmetry": "Bg", "relative_intensity": null, "raman_active": true, "kinetic_energy": "O 100%", "motion": "stretches Mo–O antisymmetrically"}, {"frequency_cm-1": 543, "symmetry": "Bu (⊥ b)", "relative_intensity": 65, "raman_active": false, "kinetic_energy": "O 91%", "motion": "stretches Mo–O antisymmetrically"}, {"frequency_cm-1": 545, "symmetry": "Ag", "relative_intensity": null, "raman_active": true, "kinetic_energy": "O 100%", "motion": "stretches Mo–O antisymmetrically"}, {"frequency_cm-1": 583, "symmetry": "Au (∥ b)", "relative_intensity": 0, "raman_active": false, "kinetic_energy": "O 82%, Mo 18%", "motion": "stretches Mo–O antisymmetrically"}, {"frequency_cm-1": 629, "symmetry": "Bg", "relative_intensity": null, "raman_active": true, "kinetic_energy": "O 99%", "motion": "stretches Mo–O antisymmetrically"}, {"frequency_cm-1": 765, "symmetry": "Bg", "relative_intensity": null, "raman_active": true, "kinetic_energy": "O 100%", "motion": "stretches Mo–O symmetrically"}, {"frequency_cm-1": 767, "symmetry": "Ag", "relative_intensity": null, "raman_active": true, "kinetic_energy": "O 100%", "motion": "stretches Mo–O symmetrically"}]}, "structure": {"cell": {"a": 5.809, "b": 6.07, "c": 10.154, "beta": 124.84}, "sites": [["Sr", "2a", 0, 0, 0], ["Sr", "4e", 0.2598, 0.0532, 0.7453], ["Mo", "2d", 0.5, 0, 0.5], ["O", "4e", 0.1805, 0.0465, 0.2828], ["O", "4e", 0.2752, 0.6727, 0.0449], ["O", "4e", 0.3989, 0.2369, 0.0646]], "relaxed_in": "r²SCAN", "starting_structure": "a calculated one from the Alexandria database"}, "ground_state": {"method": "r²SCAN", "program": "dft", "energy_above_hull_meV_per_atom": 13, "magnetic_order": "none"}, "notes_on_the_results": {"notes": ["The second strongest line, at 502 cm⁻¹, is 96% as strong as the strongest, so a small error could make them change places.", "The Born charges, as means over directions and each element's atoms, are 2.68 for Sr, 7.32 for Mo and −2.56 for O.", "The remaining notes are on the crystal's structure and ground state.", "The crystal lies 13 meV per atom above another structure of this formula, one built by analogy with a form of Sr₃WO₆, in space group P1."]}, "run_times": {"this_property": ["r²SCAN DFPT Γ-point phonons, permittivity and Born charges with their ground state (20 atoms, 60 k-points, 60-point k-mesh for the density and further k-points of its own for the field's response): 72 s on 16 vCPUs (AMD EPYC)."]}}